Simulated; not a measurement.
{"formula": "Cu2U3O8(CO3)2(OH)2·4H2O", "space_group": "P-1", "property": "band gap", "method": {"name": "HSE06, without phonons or spin–orbit coupling, but for the values that name the coupling", "program": "dft", "known_error": "In our tests on nine magnetic oxides of copper, HSE06's gap was always wider than the measured one, by 1.4 eV on average."}, "notes": ["The least direct gap is taken within one spin.", "Excitations within a partly filled d shell can absorb light far below this gap.", "That is with the moments along c, and is only an estimate, since a magnet's band edges may be other states in the two methods.", "Coordinates of k are in the reciprocal axes of the conventional cell.", "The remaining notes are on the crystal's structure and ground state.", "r²SCAN+rVV10 can choose the wrong magnetic order, or give one to a crystal that really has none."], "caution": "The crystal's structure or ground state is in some doubt; see the notes after the results.", "values": {"band_gap_eV": 3.88, "gap_type": "indirect", "valence_top_at": "zone-boundary point k = (0.5, 0, 0)", "conduction_bottom_at": "zone-boundary point k = (0, 0.5, 0)", "least_direct_gap_eV": 3.92, "least_direct_gap_at": "zone-boundary point k = (0.5, 0, 0)", "band_gap_with_spin_orbit_eV": 3.75, "sizes_of_the_largest_moments_within_atomic_spheres_μB": {"Cu": 0.78}}, "structure": {"cell": {"a": 6.905, "b": 7.724, "c": 7.709, "alpha": 89.93, "beta": 91.81, "gamma": 94.54}, "sites": [["Cu", "2i", 0.2641, 0.4967, 0.4939], ["U", "1a", 0, 0, 0], ["U", "2i", 0.4819, 0.862, 0.8035], ["H", "2i", 0.1658, 0.6684, 0.2211], ["H", "2i", 0.1841, 0.3199, 0.7728], ["H", "2i", 0.3247, 0.4871, 0.8218], ["H", "2i", 0.3672, 0.6013, 0.1848], ["H", "2i", 0.5279, 0.2417, 0.5401], ["C", "2i", 0.03, 0.2295, 0.3184], ["O", "2i", 0.0039, 0.8052, 0.1378], ["O", "2i", 0.0383, 0.3337, 0.4454], ["O", "2i", 0.1332, 0.8416, 0.7422], ["O", "2i", 0.1798, 0.1858, 0.239], ["O", "2i", 0.2503, 0.575, 0.25], ["O", "2i", 0.2885, 0.4014, 0.7302], ["O", "2i", 0.3153, 0.0126, 0.9913], ["O", "2i", 0.4583, 0.68, 0.5597], ["O", "2i", 0.4435, 0.6648, 0.9324], ["O", "2i", 0.5166, 0.0544, 0.6732]], "relaxed_in": "r²SCAN+rVV10", "starting_structure": "a measured one from the Crystallography Open Database"}, "ground_state": {"method": "r²SCAN+rVV10", "program": "dft", "energy_above_hull_meV_per_atom": 4, "band_gap_eV": 1.67, "band_gap_with_spin_orbit_eV": 1.54, "magnetic_order": "ferromagnetic", "kind_of_order_is_decided_in_this_method": false}, "notes_on_the_results": {"notes": ["Both edges belong to the majority spin.", "A uranyl group also absorbs light from about 2.5 eV (Skrodzki et al., 2018, Sci. Rep. 8, 11629), by an excitation within the group, which a band gap leaves out.", "The gap with spin–orbit coupling is HSE06's, less the 0.13 eV that the coupling takes from the gap in r²SCAN+rVV10 on this structure.", "The remaining notes are on the crystal's structure and ground state.", "The magnetic order is undecided, since the lowest states are too close to rank with confidence.", "The gap depends on the order: in r²SCAN+rVV10 and on the same k-points, another state, with opposed spins and no net moment, has a gap that is 0.08 eV wider."]}, "run_times": {"this_property": ["HSE06 single point with band energies (37 atoms, 3×3×3 k-mesh, bands at 8 k-points, spin-polarised): 17 min on 16 vCPUs (AMD EPYC)."]}}